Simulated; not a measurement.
{"formula": "AgBi3O2(PO4)2", "space_group": "P1", "property": "point defect", "of": {"defect": "Pb on Bi's site", "site": ["Bi", "1a", 0.18, 0.5857, 0.072]}, "method": {"name": "r²SCAN supercell at one k-point, searched from several starting structures in PBEsol, relaxed in VASP, given its energies by single points in our DFT code, corrected for its size, and set against HSE06's band edges", "program": "VASP 6.6.1 for the supercells' structures, with our DFT code for their energies, our DFT code for the band edges and the permittivity, and pydefect 0.10.1 for the correction", "known_error": "Twenty-four acceptors' levels were 0.26 eV from measured ones on average, and mostly too deep, and localised holes were up to 0.8 eV too deep; formation energies were 0.5 eV off for Schottky and Frenkel pairs, nearly all in halides, and a like calculation of neutral oxygen vacancies was 0.8 eV off. All those tests but the oxygen vacancies' had VASP's energies for the supercells, and not our DFT code's. The cells weren't relaxed again in our DFT code, which would usually change the energies only slightly. A capture's relaxation and emission peak are more sensitive to that."}, "notes": ["Charges from +1 to −1 were calculated, in a supercell of 80 atoms whose images lie 10.8 Å apart. There, at one mean-value k-point, away from Γ, VASP relaxed twelve defect structures with PBEsol, and then, with r²SCAN, the best at each charge that the defect held. A relaxation stops, often at its first step in the second functional, once it is predicted to gain under 4 meV more in the first or 8 meV in the second, and that gain is counted. One that runs out of steps may have up to 50 meV left. The size correction (after Kumagai and Oba) uses a static permittivity of 17 to 32 by axis. Of three sites it is on the one that is lowest at a charge of −1, by 0.24 and 0.28 eV in PBEsol. Its other charges were started only there, and on another site its levels may differ.", "Spin–orbit coupling is left out, and could move a level in the 6p shell of Pb by half an eV or more, though hardly one in its 6s shell.", "Only the nearest neighbours are listed, so longer bonds may be left out. In such a compound of Bi, HSE06's gap may be too wide as well as too narrow, and the levels' depths err with it. The edges' error also passes into the formation energies of charged states, and of those with a shallow or localised carrier.", "The remaining notes are on the crystal's structure and ground state.", "r²SCAN puts Cu's and Ag's filled d levels too high, so such a compound's gap is typically 0.8 to 1.5 eV too narrow, and can close.", "With spin–orbit coupling a gap in r²SCAN is usually too narrow, so it needn't be nearer the real one than the gap without."], "caution": "Some of these results are doubtful; see the notes after them.", "values": {"host_band_gap_eV": 3.72, "stable_charges": [0, -1], "further_charges_may_be_stable": true, "transition_levels": [{"charges": "0/-1", "above_valence_band_eV": 1.1, "below_conduction_band_eV": 2.62, "kind": "hole localised at the defect"}], "formation_energy_with_fermi_level_at_valence_band_top_eV": {"0": 1.16, "-1": 2.26}, "formation_energy_with_fermi_level_in_mid_gap_eV": 0.4, "growth_for_these_energies": {"chemical_potentials_from_elements_at_0_K_eV": {"Pb": -3.09, "Bi": -2.5}, "in_equilibrium_with": ["elemental Ag", "solid AgBi₆O₄(PO₄)₄ (structure by analogy)", "solid Bi₃O₃(PO₄) (structure by analogy)", "solid BiPO₄ from the Materials Project", "solid PbBi₆O₄(PO₄)₄ from the Materials Project"]}, "unpaired_electrons": {"0": 1, "-1": 0}, "capture_of_a_carrier": {"charge_before": 0, "captures": "electron", "zero_phonon_line_eV": 2.62, "relaxation_energy_eV": 1.06, "mean_phonon_energy_meV": 53, "huang_rhys_factor": null, "classical_barrier_to_nonradiative_capture_eV": 0.58, "emission_peak_if_radiative_eV": 1.56, "emission_width_at_300_K_eV": 0.63}}, "structure": {"cell": {"a": 5.673, "b": 6.636, "c": 6.885, "alpha": 105.64, "beta": 109.56, "gamma": 99.34}, "sites": [["Ag", "1a", 0, 0, 0], ["Bi", "1a", 0.18, 0.5857, 0.072], ["Bi", "1a", 0.4304, 0.1922, 0.7336], ["Bi", "1a", 0.7499, 0.4104, 0.327], ["P", "1a", 0.3911, 0.6506, 0.6555], ["P", "1a", 0.8098, 0.9665, 0.4295], ["O", "1a", 0.2112, 0.6411, 0.4251], ["O", "1a", 0.2132, 0.5123, 0.7303], ["O", "1a", 0.3527, 0.3189, 0.064], ["O", "1a", 0.5036, 0.8876, 0.8157], ["O", "1a", 0.5965, 0.0818, 0.4408], ["O", "1a", 0.6054, 0.5406, 0.6436], ["O", "1a", 0.6696, 0.7254, 0.2754], ["O", "1a", 0.8249, 0.3502, 0.0138], ["O", "1a", 0.9751, 0.0839, 0.3334], ["O", "1a", 0.9912, 0.9746, 0.6555]], "relaxed_in": "r²SCAN", "starting_structure": "a guess, made by putting other elements into another crystal's structure, and relaxing or resizing it with learned potentials"}, "ground_state": {"method": "r²SCAN", "program": "our DFT code", "energy_above_hull_meV_per_atom": 5, "magnetic_order": "none"}, "notes_on_the_results": {"notes": ["Aligned by the mean electrostatic potential, HSE06's valence-band top lies 0.85 eV below r²SCAN's, and its conduction-band bottom 0.29 eV above r²SCAN's, whose gap is 2.58 eV with the supercell's settings. These values leave out spin–orbit coupling, which narrows the ground state's gap by 0.46 eV. Unless it is said below, a deep level stays put while those edges move, so its depth changes by that edge's shift.", "The formation energies and levels are from single points in our DFT code with r²SCAN, at the same k-point, on the structures that VASP relaxed: the perfect cell's and the defect's at charges of +1, 0 and −1, and also as the trapped hole distorts it. The elements' energies are our DFT code's too, as the chemical potentials are. The structures, the spins, the orbitals that decide which states count and the relaxation that follows a capture are VASP's. So are r²SCAN's own gap and band edges above, and the energy by which the perfect crystal traps a carrier, which therefore compares only roughly with the energies here.", "At the level (0/−1) the hole is localised on a single Ag (one with 5 O neighbours). Its energy is taken from the orbital that it empties, in the distorted cell with that orbital filled, since r²SCAN would spread it out, and moves with the valence-band top from r²SCAN to HSE06. It isn't known whether the defect can turn positive, since no starting structure put a second hole into the first one's distortion.", "At a charge of −1, it has 5 O at 2.35 to 2.63 Å, where Bi had 5 O at 2.16 to 2.53 Å. At a charge of 0 the defect has the localised hole. 71% of its orbital is on one Ag, with 8% on one O nearby. The Ag's 5 bonds to O, of 2.28 to 2.59 Å, shorten by between 0.05 and 0.33 Å. The Ag moves 0.34 Å relative to those neighbours.", "By these energies the crystal can't form from O₂ at 1000 K and 1 bar (−1.10 eV for O), so, of the growths that its competing phases allow, the one that needs the least of that gas is taken, whether or not it is the best. These energies put the crystal 5 meV per atom above its competing phases of other formulas, which is within the functional's error, so it is taken as level with them, which narrows the chemical potentials' range or fixes them.", "At a charge of 0 the defect can capture an electron from the conduction-band bottom, which frees 2.62 eV. The atoms then move, by 5.8 amu^½ Å in mass-weighted distance, and give 1.06 eV to phonons, so the emission peaks at 1.56 eV. Of that relaxation, 0.31 eV is the correction for the cell's size, mostly for the ions' polarisation beyond it. The motion and its forces are only those within the cell. By the forces that set off that motion, the phonons' mean energy is 53 meV, and so the Huang–Rhys factor is 20. That makes the band 0.56 eV wide at half its height in the cold, and 0.63 eV at 300 K. The two states' parabolas cross 0.58 eV up, which is the classical barrier to capture without light. Any error in HSE06's gap passes into these energies. Stiff modes rule the phonons' mean energy, and far softer ones the atoms' motion, so that Huang–Rhys factor can't be trusted. The electron is taken from its band's edge, though by this method it first traps itself in this crystal, by 0.75 eV, which would lower the zero-phonon line by as much. In our tests in GaN, this method's emission peaks were 0.15 to 0.9 eV too low.", "By this method a hole also traps itself in the perfect crystal, by 0.95 eV, so no more than the rest of its depth binds it to the defect.", "With the Fermi level at the valence-band top, the formation energy is 2.16 eV at a charge of +1. By these runs that charge is never stable, and in a larger cell the defect may not keep it.", "With the Fermi level less than 1.46 eV below the conduction-band bottom its energy is below zero, so it would form until it had pushed the Fermi level back."]}, "run_times": {"this_property": ["Our DFT code, r²SCAN single point, 6 runs: from 19 s (16 atoms, 48 k-points) to 64 s (80 atoms, 1 k-point, spin-polarised) on 4 vCPUs, summing to 3.8 min.", "Our DFT code, HSE06 single point with band energies (16 atoms, 48 k-points, bands at 3 k-points): 3.0 min on 16 vCPUs (AMD EPYC).", "Our DFT code, r²SCAN single point with band energies (16 atoms, 100 k-points, bands at 4 k-points): 12 s on 16 vCPUs (AMD EPYC).", "Our DFT code, r²SCAN DFPT Γ-point phonons, permittivity and Born charges with their ground state (16 atoms, 80 k-points, further k-points of its own for the field's response): 92 s on 16 vCPUs (AMD EPYC).", "pydefect, finite-size charge corrections, 21 runs: 2 to 4 s each on 4 vCPUs, summing to 54 s.", "Our DFT code, r²SCAN single point with band energies (16 atoms, 100 k-points, bands at 15 k-points): 46 s on 4 vCPUs (Intel Xeon).", "Its runs, timed or not, include those on the perfect crystal, and any on an element, but not those behind its hull of competing phases."]}}